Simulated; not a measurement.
{"molecule": "ScOF", "what": "The cross section and rate for the ionisation of fluorooxoscandium by electrons, with its polarisability, in the gas", "formula": "FOSc", "about": "Each species is calculated as one molecule in vacuum, in its lowest form found. Molecules are chosen to fill series, and some have never been made.", "series": ["The ions of MOF, in the gas", "The ions of Sc(O)X, in the gas"], "method": {"structure": "The lowest form found of the neutral, a singlet, from starts that the learned potential OrbMol-v2 proposed. It was relaxed in ωB97X-D3(BJ), in PySCF.", "cross_section": "The binary-encounter-Bethe (BEB) model of Kim and Rudd (Phys. Rev. A 50, 3954), a formula with no fitted constant, on the binding and kinetic energies of Hartree–Fock orbitals from PySCF 2.15.1. Those are in def2-TZVP. The level with the largest share (61%) of the orbital that ωB97X-D3(BJ)'s ion lacks is moved to ωB97M-V's vertical ionisation energy, as is any that lies above that, and the others keep Hartree–Fock's energies, which are often too deep. The rates depend strongly on those levels, so they're rougher than the peak. It's the total over all the ions that a collision gives, but leaves out excitation followed by autoionisation. Orbitals of like energies are listed together. Atoms beyond Ne have that basis uncontracted, and SBKJC core potentials, after Huo and Kim (Chem. Phys. Lett. 319, 576). Ionisation from those cores is left out.", "on_G₀W₀'s_levels": "The same sum, on ωB97X-D3(BJ)'s orbitals in that basis, with their binding energies from PySCF's G₀W₀ (density-fitted, by analytic continuation), and with no level moved. Each estimates a band of the photoelectron spectrum, without spin–orbit coupling, though beyond about 20 eV a real band often breaks up into satellites. Levels that DFT puts deeper than 40 eV only keep DFT's energies, and are marked so. A level's make-up is Löwdin's, in the free atoms' orbitals.", "dipole_and_polarisability": "ωB97M-V without its VV10 term, in PySCF, with all electrons in x2c-TZVPPall and diffuse functions. The polarisability is the electronic part alone, from the dipole in small static fields."}, "checks_against_measurements": ["On 1 measured peak cross section of a transition metal's compound, BEB on Hartree–Fock's levels is off by 0.30 Å² (2.0%), but that is too few to judge. BEB on G₀W₀'s levels is off by 9.7%.", "The rates, and the cross sections away from the peak, aren't checked.", "On 23 measured first photoelectron bands of transition metals' compounds (mostly closed shells), G₀W₀ is off by a mean of 0.25 eV (2.6%) and at most 0.7 eV, which passes the limit of 5% that was set beforehand. Their deeper levels aren't checked.", "On 16 measured polarisabilities (of hydrides, halides, three metallocenes and OsO4), ωB97M-V is off by a mean of 0.31 Å³ (3.6%), which passes the limit of 6% that was set beforehand, as do its trends. It had no case like this one, so this counts as unchecked."], "vertical_ionisation_energy_eV": {"ωB97M-V": 9.98, "PBE0-D3(BJ)": 9.92, "r²SCAN-D4": 9.86, "B2GP-PLYP-D3(BJ)": 10.23, "CCSD(T)": 10.17}, "Hartree–Fock_orbitals_[binding_eV,kinetic_eV,electrons]": [[11.0, 54.2, 4], [11.2, 69.7, 2, "moved to the ionisation energy"], [15.4, 78.9, 4], [15.9, 82.8, 2], [29.9, 82.7, 2], [39.3, 103.4, 2], [43.9, 57.5, 4], [44.8, 56.1, 2], [71.3, 32.1, 2], [556.6, 794.6, 2], [712.9, 1013.4, 2]], "BEB_cross_section_Å²": {"10 eV": 0.00152, "12 eV": 0.31, "15 eV": 1.01, "20 eV": 2.29, "30 eV": 4.03, "50 eV": 5.63, "70 eV": 6.23, "100 eV": 6.39, "200 eV": 5.53, "500 eV": 3.5, "1000 eV": 2.19}, "its_peak": {"eV": 94, "Å²": 6.39}, "BEB_rate_coefficient_for_Maxwellian_electrons_m³_per_s": {"kT = 2 eV": {"value": 1.6e-16, "with_the_methods'_highest_and_lowest_ionisation_energies": [1.5e-16, 1.7e-16]}, "kT = 3 eV": {"value": 1.3e-15, "with_the_methods'_highest_and_lowest_ionisation_energies": [1.3e-15, 1.3e-15]}, "kT = 5 eV": {"value": 8.3e-15, "with_the_methods'_highest_and_lowest_ionisation_energies": [8.1e-15, 8.4e-15]}, "kT = 10 eV": {"value": 4.2e-14, "with_the_methods'_highest_and_lowest_ionisation_energies": [4.1e-14, 4.2e-14]}}, "on_G₀W₀'s_levels": {"G₀W₀_levels_[binding_eV,kinetic_eV,electrons,make-up]": [[10.1, 71.5, 2, "78% O 2p"], [10.4, 58.8, 4, "78% O 2p"], [13.3, 79.4, 4, "92% F 2p"], [13.7, 83.3, 2, "89% F 2p"], [25.3, 84.7, 2, "82% O 2s"], [33.8, 106.9, 2, "87% F 2s"], [38.9, 55.8, 6, "94% Sc 3p"], [60.9, 31.8, 2, "98% Sc 3s", "DFT's"], [520.6, 793.9, 2, "100% O 1s", "DFT's"], [671.3, 1012.9, 2, "100% F 1s", "DFT's"]], "BEB_cross_section_Å²": {"12 eV": 0.416, "15 eV": 1.3, "20 eV": 2.78, "30 eV": 4.67, "50 eV": 6.45, "70 eV": 7.1, "100 eV": 7.24, "200 eV": 6.23, "500 eV": 3.92, "1000 eV": 2.45}, "its_peak": {"eV": 92, "Å²": 7.25}, "BEB_rate_coefficient_for_Maxwellian_electrons_m³_per_s": {"kT = 2 eV": 2.1e-16, "kT = 3 eV": 1.6e-15, "kT = 5 eV": 1e-14, "kT = 10 eV": 4.9e-14}, "agreement": "Its first level, at 10.06 eV, is 1% above ωB97M-V's vertical ionisation energy. Its peak is 13% above that on Hartree–Fock's levels, and its rate at kT = 3 eV is 25% above theirs."}, "in_ωB97M-V": {"dipole_moment_D": 6.53, "mean_polarisability_Å³": 4.41}, "atoms_in_ωB97X-D3(BJ)_Å": "Sc 0.000 0.000 0.000; O -0.321 -1.636 0.116; F 1.489 0.847 0.836", "run_times": ["ωB97X-D3(BJ) relaxations of a neutral species, with its vibrations, and its single points in four functionals and with spin–orbit coupling, and its ions at that structure, its Hartree–Fock orbitals and its dipole in small fields, in PySCF (3 atoms): 113 s on 4 vCPUs (Intel Xeon).", "ωB97X-D3(BJ) single points of a neutral and its cation, with the neutral's Hartree–Fock orbitals and G0W0 levels, in PySCF (3 atoms): 21 s on 4 vCPUs (AMD EPYC)."]}